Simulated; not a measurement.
{"material": "amorphous Hf₅₂Nb₃₁Ta₁₇ oxide", "family": "amorphous high-κ oxides", "design": {"base": "Hf", "second": "Ta", "second_percent": 17, "third": "Nb", "third_percent": 31, "fourth": null, "fourth_percent": 0, "nitrogen": 0}, "nominal_atomic_percent": {"Hf": 16.05, "Nb": 9.57, "O": 69.14, "Ta": 5.25}, "method": "One cell of this glass, which learned potentials quenched from the melt and DFT then relaxed. One cell's values scatter about the glass's. Springs kept the hot anions from pairing. So fast a quench leaves more disorder than a real glass has, and the composition may really crystallise or unmix. VASP then calculated the cells in r²SCAN+rVV10 at one k-point, without spin. A cell counts as relaxed if no force is over 0.15 eV/Å. A learned potential proposes how the ions follow a strain or a field, and directions in which it slides are pinned. That can leave one cell's modulus a fifth too high. The moduli are Voigt's averages, an upper bound. Neighbours are counted within 1.32 times the cation's usual distance to its three nearest anions, and their means are over the cations. The mean bond length averages each kind of bond's median. The formation energy is from the elements' crystals and molecules, whose runs had their own cutoff and k-meshes, with no correction. The electrons' responses are plain r²SCAN's. The spectrum is of independent electrons on a finer mesh, with the empty bands raised by HSE06's shift. Tauc's line is fitted where α is 30,000 to 200,000 per cm, and no gap is given where it ends well below the cells' lowest transitions. The index is at 633 nm, from ε∞ in a finite field, with that spectrum's dispersion.", "check_against_measurements": {"summary": "Against measurements on dense films and bulk glasses of oxides and oxynitrides, this method's mean error, and its root-mean-square error in a change, were: density 1% low and 5% (45 cases); Young's modulus 18% low and 21% (29 cases); index 1% high and 3% (34 cases); dielectric constant κ 3% low and 37% (76 cases); Tauc gap 13% low and 23% (31 cases, and 1 with no value). Over amorphous materials of all sorts, they were 1% high and 2% for 50 bond lengths, and 1% high and 13% for 53 coordination numbers. No formation energy or thermal conductivity was compared.", "properties": {"density": {"bar": "met", "least_change_taken_as_resolved": "12%"}, "Young's modulus": {"bar": "missed, with an error in a change of 21% (23% among films), against a bar of 11% and 64% for predicting no change", "least_change_taken_as_resolved": "26%"}, "refractive index": {"bar": "missed, with an error in a change of 4.1% among films, against a bar of 3.5% and 19% for predicting no change", "least_change_taken_as_resolved": "7%"}, "dielectric constant κ": {"bar": "missed, with an error in a change of 37% (45% among films), against a bar of 15% and 90% for predicting no change", "least_change_taken_as_resolved": "57%"}, "Tauc gap": {"bar": "missed, with an error in a change of 23%, against a bar of 9% and 39% for predicting no change", "least_change_taken_as_resolved": "26%"}, "mean bond length": {"bar": "missed, with an error in a change of 2.7% among films, against a bar of 2% and 22% for predicting no change", "least_change_taken_as_resolved": "4%"}, "mean coordination number": {"bar": "missed, with an error in a change of 13% (15% among films), against a bar of 10% and 69% for predicting no change", "least_change_taken_as_resolved": "17%"}}}, "atoms_in_the_cell": {"Hf": 16, "Nb": 9, "O": 67, "Ta": 5}, "density_g_per_cm3": 7.073, "mean_coordination": 5.9, "mean_bond_length_angstrom": 2.033, "formation_energy_ev_per_atom": -3.276, "static_dielectric_constant": 18.785, "refractive_index": 2.076, "tauc_gap_ev": 4.358, "electronic_dielectric_constant": 4.142, "hse06_gap_between_levels_at_gamma_ev": 4.231, "failures": ["It gave no elastic constants. They came out unstable, which this method's noise can cause."], "structure_from_the_learned_potential": {"cubic_cell_side_angstrom": 11.052, "positions_angstrom": {"Hf": [[8.795, 9.14, 4.659], [6.826, 10.977, 9.572], [0.021, 3.531, 7.562], [4.659, 2.958, 3.791], [4.273, 6.136, 3.749], [7.281, 6.456, 3.488], [10.164, 6.096, 5.339], [5.396, 8.31, 0.877], [5.222, 0.506, 1.454], [3.682, 10.693, 7.287], [10.381, 1.379, 10.535], [1.335, 0.161, 1.627], [2.464, 7.903, 6.026], [3.731, 10.373, 3.97], [6.935, 0.458, 6.158], [7.479, 2.754, 10.727]], "Nb": [[1.957, 7.632, 1.239], [1.19, 6.642, 9.265], [10.498, 0.413, 6.954], [10.924, 4.598, 0.177], [2.165, 4.3, 5.185], [1.355, 9.804, 9.13], [8.944, 3.825, 2.849], [4.576, 5.219, 9.803], [7.655, 6.252, 10.946]], "O": [[10.579, 4.241, 2.041], [6.652, 4.553, 10.521], [5.519, 6.906, 2.375], [6.813, 2.302, 8.766], [8.543, 4.912, 4.343], [4.542, 2.667, 1.738], [5.689, 10.026, 10.913], [1.011, 8.225, 10.365], [0.708, 7.281, 5.451], [6.0, 1.454, 10.915], [10.284, 10.219, 5.648], [1.305, 2.928, 0.287], [1.8, 4.137, 7.029], [3.155, 5.962, 5.527], [5.083, 10.506, 5.545], [9.575, 3.263, 10.644], [3.088, 0.897, 0.713], [9.294, 2.221, 3.739], [10.973, 2.005, 6.16], [4.083, 3.005, 9.724], [5.973, 6.611, 5.218], [10.549, 6.976, 8.607], [5.918, 2.289, 6.035], [3.064, 5.986, 9.078], [3.678, 4.775, 0.379], [4.489, 9.736, 2.165], [2.578, 9.905, 5.684], [5.699, 0.129, 7.921], [1.792, 8.02, 7.962], [7.884, 5.325, 1.852], [8.523, 0.843, 10.348], [7.83, 9.384, 9.019], [4.432, 8.451, 7.047], [9.117, 7.714, 6.412], [4.963, 0.928, 3.467], [0.514, 4.709, 9.324], [7.906, 0.15, 4.459], [5.568, 6.751, 10.43], [9.556, 10.009, 2.974], [0.809, 10.982, 10.557], [1.233, 6.02, 0.292], [10.49, 0.982, 1.553], [5.12, 4.492, 8.025], [9.868, 4.868, 6.878], [7.423, 7.82, 0.811], [0.439, 4.618, 4.617], [3.643, 1.601, 7.547], [9.174, 7.27, 3.895], [3.211, 4.43, 3.398], [3.475, 7.951, 0.344], [10.762, 1.824, 8.665], [4.077, 8.26, 4.445], [9.609, 5.869, 0.029], [10.408, 9.637, 8.432], [2.547, 6.882, 2.771], [6.948, 8.533, 3.94], [5.757, 4.611, 3.749], [1.249, 9.258, 1.821], [7.27, 9.405, 6.312], [1.357, 10.967, 7.625], [7.173, 0.087, 1.888], [2.187, 0.382, 3.334], [8.602, 0.656, 7.249], [8.088, 6.82, 9.218], [3.176, 2.701, 5.126], [7.94, 2.595, 1.679], [3.186, 10.026, 9.133]], "Ta": [[8.736, 0.603, 2.726], [9.091, 8.202, 8.234], [3.239, 2.856, 0.32], [5.725, 8.443, 5.653], [5.214, 2.625, 7.797]]}}, "structure_relaxed_by_dft": {"cubic_cell_side_angstrom": 11.0, "positions_angstrom": {"Hf": [[8.809, 9.064, 4.602], [6.756, 10.966, 9.571], [0.021, 3.525, 7.517], [4.659, 2.926, 3.793], [4.249, 6.088, 3.741], [7.25, 6.422, 3.44], [10.117, 6.042, 5.284], [5.35, 8.265, 0.862], [5.165, 0.491, 1.457], [3.673, 10.631, 7.285], [10.319, 1.369, 10.476], [1.329, 0.186, 1.64], [2.476, 7.83, 6.017], [3.733, 10.295, 3.977], [6.924, 0.437, 6.143], [7.431, 2.77, 10.698]], "Nb": [[1.916, 7.591, 1.252], [1.098, 6.617, 9.211], [10.503, 0.421, 6.876], [10.874, 4.557, 0.204], [2.147, 4.241, 5.17], [1.336, 9.749, 9.099], [8.855, 3.785, 2.873], [4.53, 5.237, 9.723], [7.649, 6.252, 10.836]], "O": [[10.481, 4.221, 2.044], [6.639, 4.576, 10.43], [5.488, 6.895, 2.373], [6.782, 2.301, 8.729], [8.465, 4.889, 4.347], [4.514, 2.646, 1.746], [5.602, 9.998, 10.873], [0.951, 8.184, 10.337], [0.739, 7.197, 5.412], [5.939, 1.485, 10.891], [10.293, 10.169, 5.571], [1.293, 2.94, 0.273], [1.811, 4.148, 7.025], [3.161, 5.902, 5.519], [5.117, 10.398, 5.537], [9.513, 3.253, 10.598], [3.071, 0.893, 0.699], [9.208, 2.18, 3.766], [0.006, 2.015, 6.095], [4.086, 3.016, 9.645], [5.966, 6.545, 5.206], [10.434, 7.031, 8.54], [5.926, 2.276, 5.976], [2.995, 5.975, 9.034], [3.68, 4.765, 0.382], [4.442, 9.657, 2.172], [2.589, 9.84, 5.678], [5.687, 0.13, 7.882], [1.753, 7.995, 7.925], [7.839, 5.273, 1.823], [8.454, 0.87, 10.323], [7.826, 9.414, 9.067], [4.423, 8.384, 7.066], [9.125, 7.654, 6.281], [4.953, 0.9, 3.476], [0.455, 4.702, 9.264], [7.862, 0.074, 4.432], [5.521, 6.76, 10.341], [9.534, 9.934, 2.905], [0.801, 10.937, 10.522], [1.206, 5.971, 0.298], [10.425, 1.009, 1.55], [5.097, 4.525, 7.945], [9.801, 4.855, 6.851], [7.391, 7.792, 0.803], [0.419, 4.536, 4.576], [3.644, 1.597, 7.518], [9.172, 7.21, 3.778], [3.195, 4.378, 3.395], [3.426, 7.901, 0.339], [10.721, 1.816, 8.608], [4.071, 8.181, 4.47], [9.56, 5.875, 10.999], [10.359, 9.631, 8.337], [2.536, 6.843, 2.776], [6.929, 8.49, 3.98], [5.761, 4.58, 3.697], [1.259, 9.239, 1.828], [7.318, 9.299, 6.42], [1.396, 10.93, 7.596], [7.12, 0.046, 1.862], [2.206, 0.394, 3.338], [8.609, 0.679, 7.177], [8.002, 6.857, 9.086], [3.183, 2.66, 5.144], [7.86, 2.557, 1.704], [3.169, 9.968, 9.128]], "Ta": [[8.682, 0.578, 2.701], [8.969, 8.251, 8.099], [3.242, 2.855, 0.301], [5.74, 8.364, 5.69], [5.201, 2.649, 7.739]]}}, "run_times": ["melt and quench on the learned potential PET-MAD-S 1.6 (with VASP's single points, to correct its pressure), 6 runs (97 to 104 atoms): 6,403 to 7,323 s each on 4 vCPUs (AMD EPYC).", "r²SCAN+rVV10 relaxation in VASP, 6 runs (97 to 104 atoms): 302 to 1,619 s each on 16 vCPUs (AMD EPYC, Intel Xeon).", "r²SCAN response to a field in VASP, 4 runs (97 to 104 atoms): 1,850 to 2,502 s each on 16 vCPUs (AMD EPYC, Intel Xeon).", "r²SCAN+rVV10 force constants in VASP, 4 runs (97 to 104 atoms): 515 to 770 s each on 16 vCPUs (AMD EPYC).", "r²SCAN+rVV10 elastic constants in VASP, 4 runs (97 to 104 atoms): 931 to 1,492 s each on 16 vCPUs (Intel Xeon).", "HSE06 levels in VASP, 4 runs (97 to 104 atoms): 203 to 241 s each on 16 vCPUs (AMD EPYC, Intel Xeon).", "r²SCAN optical spectrum in VASP, 4 runs (97 to 104 atoms): 636 to 828 s each on 16 vCPUs (AMD EPYC, Intel Xeon).", "r²SCAN+rVV10 elastic constants in VASP, with no result, 2 runs: 937 to 1,151 s each on 16 vCPUs (Intel Xeon).", "r²SCAN response to a field in VASP (again, by damped steps, as the Born charges had missed their sum rule) (97 atoms): 2,893 s on 16 vCPUs (AMD EPYC)."]}